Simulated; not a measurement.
{"film": "amorphous In–Zn oxide (In:Zn = 2:1)", "defect": "an oxygen vacancy", "method": "Plane-wave PAW DFT in VASP 6.6.1, with the potentials In_d, Ga_d_GW, Zn, O and H, at 450 eV, in a periodic amorphous cell of about 72 metal atoms, made self-consistent at the one k-point (¼, ¼, ¼). Each run begins with a rough one in PBEsol, which in a charged cell gives a BRMIX warning, as it starts from neutral atoms. Every run is a single point at a structure that r²SCAN relaxed in our DFT code, in a cell that a learned potential had quenched. A defect's structure is a minimum from a search about one site. It needn't be the lowest there, nor its charge the stable one. The cell has one defect for about 100 O, and a uniform background cancels any charge. Its O are matched to the perfect film's by the least movement, which also names any vacant site, and a distance from the defect is from the nearest of that site and its H. r²SCAN and LAK are meta-GGAs, and HSE06 is a screened hybrid. A shift is a core electron's binding energy, as XPS sees it, less its element's mean in the perfect cell. An initial-state shift has no hole, and is that of the depth of r²SCAN's 1s level, for the metals too. A shift with the hole comes from the cost in total energy of taking an electron from one atom's O 1s, In 3d, Ga 2p or Zn 2p shell and out of the cell, while the valence electrons relax, without spin, and the atoms and the other core electrons are held. That cost less the 1s level's depth is set against its mean over eight O, or two atoms of that metal, drawn at random from the perfect cell, and the difference is added to the initial-state shift. A defect's cell is aligned with the perfect one on the levels of the half of the atoms that lie furthest from the defect. The atoms described are any hydroxyl's O, the nearest metal to any H on metal and, where electrons are trapped, the nearby metal or pair of metals whose spheres gain most s electrons in r²SCAN. Beside an H, those must also match the metals that hold the electrons in our DFT code. If that leaves no O or no metal, the most changed one is added, which is that within 4 Å whose 1s level the defect moves most, up or down. In, Ga and Zn count as bonded to O within 2.65, 2.35 and 2.5 Å, and to H within 2.45, 2.2 and 2.25, and H to O within 1.3.", "film's_making": "The film is modelled by 8 cubic, periodic and stoichiometric cells of 168 atoms, with no surface and no hydrogen of their own. A learned potential cooled each from a melt, at 30 K/ps from 1,900 to 700 K, at no pressure. Most compositions were cooled more slowly, but those like this one then tend to crystallise. r²SCAN relaxed the cells to zero pressure, though a cube keeps a shear stress of about 1 GPa, and aged them: it put a vacancy (neutral, and +2) or a proton at each O, or a hydride beside each metal atom, relaxed, undid that and relaxed again, and kept any form that was over 0.04 eV lower with no O–O or metal–metal bond. A wider search can still find lower ones. A sputtered or ALD film isn't made so, and its structure may differ.", "known_errors": "An initial-state shift can have the wrong sign beside a defect: in our first 450 or so defects, r²SCAN's hole added 0.4 to 1.0 eV at a hydroxyl, and took 0.3 to 1.0 eV from a metal with trapped electrons, 0.2 ± 0.1 from a hydride's metal and 0.1 ± 0.2 from an O beside a vacancy. Beside a charged defect that was alone, with no free carriers, the shifts would be roughly 0.2 eV higher for each positive charge and lower for each negative one, which can be 100% of them, and that isn't added. The few drawn atoms leave the zero of the shifts with a hole unsure by about 0.04 eV, or 8% of a shift of 0.5 eV. In five defects' cells, a cutoff of 600 eV or four k-points moved r²SCAN's shifts by at most 0.01 eV, or 2% of their mean size. Between gases, such shifts were within about 5% of those of PySCF with all electrons, though each metal had only two or three gases. No larger cell was tried, and no second code has repeated a film.", "lab_check": "Against hydroxyls' measured O 1s shifts in eight crystalline hydroxides and oxyhydroxides, r²SCAN's were 14% (0.16 eV) off on average, mostly too small, which passes our bar of 25%. LAK's and HSE06's were 12% off. In amorphous InGaZnO₄, ZnGa₂O₄ and ZnAl₂O₄, seven separations of O 1s from a metal's line, less the same in that metal's own oxide, were 92% (0.23 eV) off in r²SCAN, which misses that bar, though the sources themselves scatter by 0.1 to 0.3 eV. The shifts of metal–metal bonds in GaSe and InSe had the right sign and were 33% too small, but are too few for a test. No shift at a vacancy or a hydride was checked.", "series": "XPS shifts: oxygen vacancies in amorphous In–Zn oxide (In:Zn = 2:1)", "cell": {"name": "cell 4, site 95", "atoms_with_no_defect": "In48 Zn24 O96", "side_Å": 13.02, "film's_density_g/cm³": 6.48}, "charge": "0", "metals_about_the_vacant_site_in_the_perfect_film": "In3", "atoms_within_4_Å_of_the_defect_or_described_below,_by_their_numbers_in_this_cell,_xyz_in_Å": "the vacant site: 0.00 0.00 0.00; In 26: 0.07 -1.53 0.28; In 45: -1.23 1.38 -0.71; In 14: 1.89 1.36 0.36; O 108: 0.56 2.37 -0.92; O 116: -2.33 1.28 1.10; O 89: 2.83 -0.46 0.59; O 151: 0.90 1.65 2.27; O 141: 0.75 -1.82 2.27; Zn 68: -2.91 -0.57 0.94; O 154: 1.11 -2.69 -1.20; O 99: -2.77 -1.47 -0.93; O 88: -2.21 1.00 -2.49; In 2: 0.90 -0.10 3.39; O 158: -0.95 -3.51 0.52; In 22: -1.14 2.23 2.70; O 109: -1.23 0.32 3.73; O 161: 3.33 1.73 -1.28; Zn 62: -2.32 -1.26 -3.00", "about_this_form": ["In r²SCAN this form's highest filled level lies 0.3 to 0.7 eV under the conduction edge. "], "atoms": [{"line": "O 1s of atom 154", "is": "the most changed O within 4 Å", "neighbours_(and_how_many_O_each_metal_has)": "In at 2.10 Å (5 O), In at 2.15 Å (3 O), In at 2.20 Å (6 O)", "from_the_defect_Å": 3.15, "in_the_perfect_film": "In at 2.08 Å (6 O), In at 2.12 Å (5 O), In at 2.14 Å (5 O)", "moved_from_there_Å": 0.37, "initial-state_shift_in_r²SCAN_eV": 0.08, "of_which_the_change_from_the_perfect_film_eV": 0.72, "shift_with_the_hole_eV": {"r²SCAN": -0.18, "LAK": -0.17, "HSE06": -0.18}}, {"line": "In 3d of atom 26", "is": "a metal with a share of the trapped electrons", "neighbours": "O at 2.13, 2.15 and 2.24 Å; nearest metal Zn at 3.20 Å", "from_the_defect_Å": 1.56, "in_the_perfect_film": "O at 2.06, 2.08, 2.12, 2.20 and 2.24 Å; nearest metal In at 3.01 Å", "moved_from_there_Å": 0.64, "s_electrons_gained_in_r²SCAN": 0.17, "initial-state_shift_in_r²SCAN_eV": 0.49, "of_which_the_change_from_the_perfect_film_eV": 1.01, "shift_with_the_hole_eV": {"r²SCAN": -0.26, "LAK": -0.24, "HSE06": -0.27}}], "other_atoms_within_4_Å": {"columns": "the atom (and its neighbours), its distance from the defect in Å, its initial-state shift in r²SCAN, and the change in that from the perfect film, in eV", "rows": ["In 45 (4 O, was 5 O) 1.98 0.42 0.71", "In 14 (5 O, was 6 O) 2.36 0.15 0.37", "O 108 (In4) 2.60 0.48 0.53", "O 116 (In3Zn) 2.88 0.69 0.25", "O 89 (In3) 2.93 0.32 0.21", "O 151 (In4) 2.94 0.40 -0.08", "O 141 (In2Zn) 3.01 -0.26 0.34", "Zn 68 (4 O) 3.11 0.56 0.26", "O 99 (In2Zn2) 3.27 0.33 0.13", "O 88 (In3Zn) 3.48 0.33 0.21", "In 2 (5 O) 3.51 0.11 0.06", "O 158 (In4) 3.68 0.46 0.16", "In 22 (6 O) 3.68 0.02 -0.09", "O 109 (In3Zn) 3.94 0.25 0.07", "O 161 (In4) 3.96 -0.26 -0.05", "Zn 62 (5 O) 3.99 0.30 0.14"]}, "initial-state_shifts_in_r²SCAN_of_the_cell's_95_O": {"mean_change_from_the_perfect_film_of_the_11_within_4_Å_eV": 0.23, "greatest_eV": {"here": 0.69, "at_the_same_sites_in_the_perfect_film": 0.6}, "number_over_+0.8_eV": {"here": 0, "at_the_same_sites_in_the_perfect_film": 0}}, "mean_seconds_for_one_hole_on_16_vCPUs,_with_the_last_two_starting_from_r²SCAN's_orbitals": {"the start in PBEsol": 216, "r²SCAN": 384, "LAK": 490, "HSE06": 2292}, "run_times": ["r²SCAN ground state, with core levels and field gradients, in VASP, 2 runs (167 to 168 atoms): 670 to 707 s each on 16 vCPUs (AMD EPYC).", "single points with a core hole in r²SCAN, then LAK, then HSE06, in VASP, 2 runs (167 atoms): 3,352 to 3,417 s each on 16 vCPUs (AMD EPYC).", "LAK ground state, with core levels and field gradients, in VASP (167 atoms): 777 s on 16 vCPUs (Intel Xeon).", "HSE06 ground state, with core levels and field gradients, in VASP (167 atoms): 1,937 s on 16 vCPUs (Intel Xeon)."]}